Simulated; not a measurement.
{"formula": "Mg2Fe3Ge4", "space_group": "Fmmm", "property": "orbital make-up of the electronic states", "method": {"name": "r²SCAN, with Löwdin's projections of the states", "program": "our DFT code", "known_error": "In our tests on 61 crystals, our DFT code and VASP agreed within 0.05 eV on a centre and 1 point on a share nine times in ten, but another choice of orbitals often changes a share by 10 to 60% of itself, and typically moves a centre by 0.1 eV, or by 0.3 for an early metal's d and 0.7 for a metal's p."}, "notes": ["Our DFT code projects the states on free atoms' orbitals, made orthogonal by Löwdin's method, and our own script averages over energy, so counts and shares are approximate.", "A shell's centre is the mean energy of the middle 80% of its filled states, over all its element's atoms, and its marks are the means around their 10% and 90% points. Its count includes its share of the bonds, so a formally empty shell has one too.", "Energies are from the Fermi level, and states are counted down to −12 eV, or −17 for Ge 4s and Ge 4p. A shell may have gaps between its marks, so its centre is a mean and needn't be a level. Weight in a distant band can pull a mark far out, and the centre too.", "Densities of states are of both spins, and are converged to about 5%, except beside narrow peaks and in dips. Those at the Fermi level are averaged over about 0.1 eV, so beside a steep edge they take in its tail.", "The rest of the states lies in shells that aren't named, such as most elements' outer s, or in no orbital, as between the atoms. Most metals' empty p shells aren't projected on, so their neighbours' counts and shares take in part of that weight.", "The remaining notes are on the crystal's structure and ground state.", "r²SCAN puts the magnetic metals Cr, Fe and Co too low in energy beside many of their compounds, so one that has been made can seem unstable, most of all where that element is among its competing phases.", "r²SCAN can give a metal moments that are too large, or that the real one lacks, and can choose the wrong order."], "values": {"filled_shells": {"Fe 3d": {"electrons_per_atom": 6.9, "centre_eV": -2.72, "lower_mark_eV": -4.7, "upper_mark_eV": -1.0}, "Ge 4s": {"electrons_per_atom": 1.6, "centre_eV": -8.85, "lower_mark_eV": -11.9, "upper_mark_eV": -2.9}, "Ge 4p": {"electrons_per_atom": 3.1, "centre_eV": -3.9, "lower_mark_eV": -8.4, "upper_mark_eV": -1.1}}, "states_at_the_fermi_level_per_eV_per_atom": 0.45, "mean_states_per_eV_per_atom_in_ranges_from_the_fermi_level": {"−1.5 to 0 eV": 0.53, "−0.3 to 0 eV": 0.35, "0 to 0.3 eV": 0.45, "0 to 1.5 eV": 0.6}, "shares_at_the_fermi_level_percent": {"Fe 3d": 51, "Ge 4p": 29, "Ge 4s": 8, "the rest": 12}, "states_at_the_fermi_level_per_eV_per_atom_of_its_element": {"Fe 3d": 0.69, "Ge 4s": 0.083, "Ge 4p": 0.29}}, "structure": {"cell": {"a": 5.29, "b": 8.882, "c": 12.047}, "sites": [["Mg", "8i", 0, 0, 0.3788], ["Fe", "4a", 0, 0, 0], ["Fe", "8e", 0.25, 0.25, 0], ["Ge", "16m", 0, 0.1725, 0.1599]], "relaxed_in": "r²SCAN", "starting_structure": "a calculated one from the Alexandria database"}, "ground_state": {"method": "r²SCAN", "program": "our DFT code", "energy_above_hull_meV_per_atom": 153, "magnetic_order": "antiferromagnetic"}, "notes_on_the_results": {"notes": ["Within 1.5 eV of the Fermi level the density of states, per eV and atom and averaged over about 0.1 eV, is highest (0.89) at the lower end of that range. Within 1.5 eV of the Fermi level it is lowest (0.28) at −0.30 eV."]}, "run_times": {"this_property": ["Our DFT code, r²SCAN single point with density of states (18 atoms, 192 k-points, 1,350-point k-mesh for the density of states, spin-polarised): 86 s on 16 vCPUs (AMD EPYC)."]}}